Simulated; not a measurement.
{"formula": "Rb2LiVCl6", "space_group": "C2/m", "property": "a calculation that gave no result", "of": {"calculation": "magnetocrystalline anisotropy", "settings": {"functional": "r2SCAN", "self-consistent": false}}, "method": {"name": "magnetocrystalline anisotropy, for the crystal as relaxed in r²SCAN+U (U = 1 eV on V)", "program": "dft"}, "notes": ["The remaining notes are on the crystal's structure and ground state.", "In our tests on five chlorides and bromides, the gap in r²SCAN with a U was up to 1.5 eV too narrow.", "r²SCAN+U can choose the wrong magnetic order, or give one to a crystal that really has none.", "With a U, an order of the d orbitals can distort a crystal far more than it really does."], "caution": "The crystal's structure or ground state is in some doubt; see the notes after the results.", "structure": {"cell": {"a": 12.209, "b": 7.045, "c": 12.38, "beta": 109.17}, "sites": [["Rb", "4i", 0.1258, 0, 0.3775], ["Rb", "4i", 0.2916, 0, 0.8728], ["Li", "4i", 0.4132, 0, 0.2381], ["V", "2a", 0, 0, 0], ["V", "2d", 0, 0.5, 0.5], ["Cl", "4i", 0.1986, 0, 0.1208], ["Cl", "4i", 0.382, 0, 0.6219], ["Cl", "8j", 0.042, 0.2407, 0.8826], ["Cl", "8j", 0.1189, 0.2621, 0.6203]], "relaxed_in": "r²SCAN+U (U = 1 eV on V)", "starting_structure": "a calculated one from the Materials Cloud three-dimensional crystals database, as copied in the data set Massive Atomic Diversity"}, "ground_state": {"method": "r²SCAN+U", "program": "dft", "energy_above_hull_meV_per_atom": 0, "magnetic_order": "ferromagnetic", "kind_of_order_is_decided_in_this_method": false}, "notes_on_the_results": {"notes": ["The anisotropy is not settled, since second variation comes out unstable, and self-consistent runs alone aren't made for an order of so low a symmetry. The finest k-mesh has 81 points, with a smearing of 0.1 eV. An unstable response may be the method's fault, or the calculated collinear order may be no minimum.", "The remaining notes are on the crystal's structure and ground state.", "The crystal's structure is within 0.1 Å of space group R-3m.", "The crystal's relaxation began in space group R-3m with 20 atoms in the primitive cell, and didn't keep that symmetry.", "The magnetic order is undecided, since the lowest states are too close to rank with confidence. The spins lie 7.0 Å or more apart and hardly couple, so they would be paramagnetic at all but the lowest temperatures.", "The gap depends on the order: in r²SCAN+U and on the same k-points, another state, with opposed spins and no net moment, has a gap that is 0.10 eV wider."]}, "run_times": {"this_calculation": ["r²SCAN single point with force-theorem magnetic anisotropy, stopped by an error, 3 runs (20 atoms, 24 k-points, spin-polarised): 1.8 to 3.5 min each on 16 vCPUs (AMD EPYC), summing to 8.5 min.", "r²SCAN single point (20 atoms, 24 k-points, spin-polarised): 2.3 min on 4 vCPUs (AMD EPYC).", "r²SCAN single point (20 atoms, 81 k-points, spin-polarised): 52 s on 16 vCPUs (AMD EPYC).", "pymatgen, Ewald sums of magnetic dipoles: 1 s on 4 vCPUs (AMD EPYC).", "Together these used 2.6 vCPU-hours."]}}